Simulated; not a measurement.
{"material": "amorphous SiO₂/largely crystalline HfO₂ with an oxide layer of 50% Be and 50% P, at 3.6×10¹⁴ cations/cm²", "family": "thinner and thicker dipole layers between amorphous silica and largely crystalline hafnia", "design": {"dopant": "P", "codopant": "Be", "share": 50, "cations": 4}, "added_cations_1e14_per_cm2": {"Be": 1.81, "P": 1.81}, "method": "Learned potentials made this structure. NEP89 quenched the two films, and PET-MAD relaxed them, and then, with every mass set to 25 u, melted the middle of the stack at 5000 K, held it at 3200 K for 4.5 ps, cooled it to 1400 K in 9 ps and then to 100 K, and relaxed it. r²SCAN at 500 eV (PAW, Γ point, dipole correction) then relaxed it for up to 12 steps, towards 0.12 eV/Å. Atoms tagged 0 stayed where the potentials put them, and those tagged 2 moved as one body. The undoped stacks' and crystalline oxides' values were calculated beforehand in the DFT code, with the same PAW files. A threshold shift is the vacuum step of a blank, which is the same stack with a layer of HfO₂, less this stack's. In trials with P alone, at eight cations a cell, no chain of bonds joined the silica to the hafnia in 3 of 16 cells. The shift of such a cell is that of two separate faces with the oxide between them, and not of a bonded gate stack. The blank's layer has as many cations as this one. What HSE06 adds to the blank is taken from a blank with eight. No cell was tested for whether bonds still join the silica to the hafnia.", "check_against_measurements": "At this dose the method failed its check. With La, Al and Y, mean shifts from the blank were 0.165 V off, where predicting no shift gives 0.166, though the three came out in the measured order. From the stack with no layer, which wasn't the check's zero, they were 0.05 V off. The measured values were interpolated or scaled from other doses, and the other elements and quantities are unchecked at this one. No measured shift was compared for Be. No measured shift was compared for P.", "limits": "There is no silicon channel, gate metal or fixed charge, and the layer was put at the interface by hand. The potentials have no explicit long-range electrostatics. PET-MAD's energies favour large dipoles more than r²SCAN's do, so it probably exaggerates differences between layers. The slab's free faces can set its gap. The melt's height is fixed by an assumed volume for each oxide, which the added thickness mostly repeats.", "note": "This is one small glass. Its step scatters from glass to glass by 0.6 to 1.2 V, depending on the layer, so only the mean of many is a prediction. A state's shares are as the DFT code divides it among the atoms, and another division would give other shares.", "zero_of_the_shifts": "The blank only adds HfO₂ to HfO₂, which should shift nothing, yet its vacuum step lies 0.21 ± 0.05 V from that of the stack with no layer, for an unknown cause. So the zero of these shifts is unsure by about that much, and those from the blank were mostly more negative than the measured ones. This layer's mean shift is negative from the blank and positive from the stack with no layer, so the calculation doesn't show which way it moves a threshold.", "threshold_shift_of_all_cells_V": {"mean": -0.17, "standard_error": 0.089, "cells": 127, "mean_from_the_stack_with_no_layer": 0.041}, "r2SCAN": {"vacuum_step_hafnia_less_silica_eV": -1.967, "slab_gap_eV": 3.837, "highest_filled_state_shares": {"O": 0.94, "Si": 0.03, "Hf": 0.0, "Be": 0.02, "P": 0.0}, "lowest_empty_state_shares": {"O": 0.41, "Si": 0.0, "Hf": 0.59, "Be": 0.0, "P": 0.0}, "threshold_shift_V": 0.352, "largest_force_left_eV_per_angstrom": 0.11, "dopants": {"Be": {"effective_coordination_number": 2.94, "oxygen_bond_angstrom": 1.535, "share_of_its_oxygens_on_Si": 0.4, "share_of_its_oxygens_on_Hf": 0.4}, "P": {"effective_coordination_number": 3.99, "oxygen_bond_angstrom": 1.537, "share_of_its_oxygens_on_Si": 0.25, "share_of_its_oxygens_on_Hf": 0.62}}, "Si_O_Si_bridges": 45, "oxygens_on_one_Si": 6, "O_O_bonds": 0}, "structure_from_the_learned_potentials": {"cell_angstrom": [10.5, 10.5, 28.0], "elements": "O O Si O O O O Si O O O Si O O O Si O Si Si O O O O O O O Si O Si Si O O O Si O O Si O Si O Si O O O O Si O O Si O Si O O O O Si O O Si O O Si Si O O Si Si O Si Si O O O O Hf O O O O O O O O O Hf Hf O Hf Hf O O Hf O Hf O O O Hf O Hf Hf O O O O O O Hf Hf O O O Hf Hf O O Hf O Hf O O Hf O O O Hf O O O O Hf Hf O Hf O O O Hf O O O O Hf Hf O O O Be O O O O Be P P", "tags": "10001001100001100100101100100110101011111001100111110011100001001111001122121112221222121112211211212121222122111212121122221221111222112111212111111111111", "positions_angstrom": [[6.331, 9.001, 10.067], [10.329, 9.98, 5.609], [3.38, 1.358, 6.312], [6.757, 5.049, 8.506], [0.804, 9.535, 10.072], [6.169, 8.656, 5.809], [4.841, 9.188, 7.991], [3.358, 8.6, 11.938], [4.369, 4.934, 13.045], [3.032, 5.545, 5.384], [8.821, 7.913, 5.685], [7.364, 7.682, 6.352], [7.902, 3.769, 6.537], [8.132, 7.435, 10.75], [3.158, 1.909, 10.381], [0.332, 0.782, 6.427], [10.494, 8.426, 7.717], [4.255, 2.049, 9.258], [10.331, 9.633, 8.806], [9.469, 2.91, 8.533], [9.263, 4.058, 11.016], [4.723, 3.605, 9.133], [5.537, 5.477, 10.688], [5.331, 0.853, 9.535], [10.488, 4.592, 6.829], [1.016, 7.548, 5.418], [10.24, 3.513, 9.845], [3.54, 8.05, 6.046], [9.413, 3.357, 6.972], [4.98, 6.057, 12.069], [10.474, 4.505, 15.651], [0.295, 0.471, 8.031], [0.607, 2.389, 10.58], [10.304, 8.426, 6.087], [3.772, 7.063, 11.742], [1.853, 0.997, 5.992], [0.771, 9.869, 11.672], [6.259, 6.823, 12.675], [3.869, 3.401, 13.21], [7.23, 3.783, 12.823], [1.954, 2.059, 11.396], [9.912, 2.078, 6.105], [6.963, 6.157, 6.049], [6.716, 3.065, 10.507], [0.765, 4.673, 9.3], [3.625, 4.202, 6.15], [1.872, 6.428, 7.549], [1.774, 8.684, 12.241], [7.704, 8.407, 9.482], [3.846, 9.42, 10.612], [6.023, 4.3, 9.735], [1.672, 0.664, 12.119], [3.558, 1.579, 7.919], [3.666, 2.724, 5.46], [7.471, 1.173, 12.215], [5.026, 9.752, 9.521], [3.447, 3.224, 14.777], [4.324, 0.111, 5.845], [2.386, 6.914, 6.066], [5.187, 4.408, 6.517], [7.48, 7.823, 7.952], [7.826, 7.124, 12.338], [4.714, 9.126, 6.39], [2.556, 3.998, 7.373], [9.789, 10.071, 12.153], [8.715, 4.306, 12.513], [6.602, 2.476, 12.049], [2.448, 3.19, 12.438], [6.7, 4.818, 6.894], [1.29, 4.928, 7.785], [8.785, 5.879, 12.762], [8.791, 9.591, 9.298], [6.501, 5.815, 22.552], [1.251, 8.569, 20.791], [2.98, 1.289, 16.485], [1.243, 5.841, 20.6], [2.032, 5.913, 16.854], [1.817, 2.974, 16.82], [10.341, 1.916, 15.354], [4.755, 8.571, 20.78], [4.754, 0.596, 20.594], [6.502, 0.565, 22.547], [8.327, 5.544, 17.21], [2.999, 5.816, 22.546], [10.004, 9.689, 21.089], [8.25, 1.852, 22.184], [2.741, 4.523, 18.949], [8.25, 7.101, 22.182], [7.878, 8.911, 15.248], [4.439, 2.894, 17.202], [8.577, 0.105, 14.358], [4.751, 1.854, 22.178], [4.75, 3.319, 20.789], [4.882, 1.857, 18.785], [6.582, 4.515, 18.846], [10.001, 8.254, 22.616], [4.542, 6.795, 18.114], [1.153, 2.784, 18.658], [6.499, 8.256, 22.603], [6.271, 6.008, 17.386], [4.751, 7.106, 22.173], [8.971, 10.286, 16.692], [6.499, 3.006, 22.613], [5.188, 5.224, 16.029], [1.247, 3.316, 20.788], [9.998, 5.812, 22.552], [8.257, 8.566, 20.791], [10.276, 6.023, 17.001], [9.996, 4.436, 21.082], [9.998, 3.004, 22.609], [6.664, 7.938, 16.796], [4.542, 0.341, 17.508], [8.308, 3.63, 18.12], [2.998, 4.437, 21.082], [9.871, 9.764, 19.012], [3.004, 8.255, 22.603], [0.229, 9.158, 17.373], [10.004, 0.563, 22.56], [3.418, 4.41, 16.398], [0.625, 7.378, 18.287], [2.998, 3.005, 22.608], [3.004, 9.688, 21.078], [8.257, 0.59, 20.604], [4.752, 5.841, 20.596], [10.194, 4.48, 18.712], [1.249, 1.852, 22.18], [3.006, 0.564, 22.545], [6.965, 1.987, 18.4], [6.048, 9.742, 14.799], [6.53, 9.75, 18.909], [8.223, 0.409, 18.534], [6.501, 4.437, 21.083], [8.248, 3.312, 20.789], [1.248, 7.103, 22.18], [9.678, 2.011, 18.462], [2.814, 1.677, 18.802], [8.248, 5.84, 20.6], [2.505, 6.64, 18.713], [5.043, 2.431, 12.6], [3.067, 8.689, 18.821], [1.246, 0.594, 20.6], [9.713, 7.815, 16.137], [6.508, 9.688, 21.078], [4.871, 8.837, 17.822], [8.167, 8.186, 13.492], [4.079, 8.7, 15.878], [9.575, 3.476, 13.648], [8.594, 0.285, 12.782], [1.528, 10.462, 16.721], [8.384, 3.189, 16.036], [3.822, 0.462, 14.829], [4.174, 9.048, 13.314], [9.357, 0.737, 15.442], [4.529, 9.606, 14.712], [9.681, 3.28, 15.189]]}, "structure_after_r2SCAN": {"cell_angstrom": [10.5, 10.5, 28.0], "elements": "O O Si O O O O Si O O O Si O O O Si O Si Si O O O O O O O Si O Si Si O O O Si O O Si O Si O Si O O O O Si O O Si O Si O O O O Si O O Si O O Si Si O O Si Si O Si Si O O O O Hf O O O O O O O O O Hf Hf O Hf Hf O O Hf O Hf O O O Hf O Hf Hf O O O O O O Hf Hf O O O Hf Hf O O Hf O Hf O O Hf O O O Hf O O O O Hf Hf O Hf O O O Hf O O O O Hf Hf O O O Be O O O O Be P P", "tags": "10001001100001100100101100100110101011111001100111110011100001001111001122121112221222121112211211212121222122111212121122221221111222112111212111111111111", "positions_angstrom": [[6.35, 9.029, 10.052], [10.329, 9.98, 5.609], [3.38, 1.358, 6.312], [6.757, 5.049, 8.506], [0.884, 9.495, 10.017], [6.169, 8.656, 5.809], [4.841, 9.188, 7.991], [3.468, 8.672, 11.946], [4.466, 5.01, 13.055], [3.032, 5.545, 5.384], [8.821, 7.913, 5.685], [7.364, 7.682, 6.352], [7.902, 3.769, 6.537], [8.174, 7.464, 10.701], [3.118, 1.972, 10.35], [0.332, 0.782, 6.427], [10.494, 8.426, 7.717], [4.246, 2.058, 9.253], [10.331, 9.633, 8.806], [9.469, 2.91, 8.533], [9.26, 4.211, 10.918], [4.723, 3.605, 9.133], [5.591, 5.47, 10.716], [5.337, 0.883, 9.535], [10.488, 4.592, 6.829], [1.016, 7.548, 5.418], [10.246, 3.544, 9.831], [3.54, 8.05, 6.046], [9.413, 3.357, 6.972], [5.078, 6.138, 12.069], [10.988, 4.878, 15.389], [0.295, 0.471, 8.031], [0.585, 2.481, 10.695], [10.304, 8.426, 6.087], [3.858, 7.128, 11.764], [1.853, 0.997, 5.992], [0.874, 9.868, 11.606], [6.343, 6.936, 12.66], [4.049, 3.438, 13.123], [7.421, 3.732, 12.817], [1.974, 2.112, 11.427], [9.912, 2.078, 6.105], [6.963, 6.157, 6.049], [6.829, 3.111, 10.431], [0.802, 4.668, 9.297], [3.625, 4.202, 6.15], [1.872, 6.428, 7.549], [1.884, 8.735, 12.259], [7.717, 8.435, 9.456], [3.871, 9.464, 10.586], [6.031, 4.308, 9.722], [1.718, 0.688, 12.1], [3.558, 1.579, 7.919], [3.666, 2.724, 5.46], [7.575, 1.164, 12.042], [5.048, 9.78, 9.501], [3.864, 3.29, 14.735], [4.324, 0.111, 5.845], [2.386, 6.914, 6.066], [5.187, 4.408, 6.517], [7.48, 7.823, 7.952], [7.902, 7.236, 12.3], [4.714, 9.126, 6.39], [2.556, 3.998, 7.373], [9.869, 10.059, 11.999], [8.823, 4.419, 12.448], [6.758, 2.502, 11.948], [2.566, 3.183, 12.5], [6.7, 4.818, 6.894], [1.29, 4.928, 7.785], [8.809, 5.977, 12.752], [8.794, 9.629, 9.284], [7.143, 6.375, 22.33], [1.892, 9.129, 20.569], [3.539, 1.725, 16.263], [1.884, 6.401, 20.378], [2.59, 6.343, 16.583], [2.346, 3.434, 16.673], [10.819, 2.274, 15.155], [5.396, 9.131, 20.558], [5.395, 1.156, 20.373], [7.143, 1.125, 22.325], [8.906, 6.006, 16.972], [3.64, 6.376, 22.324], [10.645, 10.249, 20.867], [8.891, 2.412, 21.962], [3.372, 5.052, 18.722], [8.891, 7.661, 21.96], [8.31, 9.25, 15.068], [5.002, 3.391, 17.028], [8.948, 0.454, 14.17], [5.392, 2.414, 21.956], [5.391, 3.88, 20.567], [5.522, 2.276, 18.514], [7.186, 5.051, 18.649], [10.642, 8.814, 22.394], [5.124, 7.249, 17.903], [1.76, 3.203, 18.503], [7.14, 8.816, 22.381], [6.806, 6.432, 17.139], [5.392, 7.666, 21.951], [9.482, 10.721, 16.486], [7.14, 3.566, 22.391], [5.704, 5.649, 15.79], [1.888, 3.877, 20.566], [10.64, 6.372, 22.33], [8.898, 9.126, 20.569], [10.849, 6.479, 16.702], [10.638, 4.996, 20.86], [10.639, 3.564, 22.387], [7.215, 8.389, 16.653], [5.162, 0.791, 17.216], [8.923, 4.154, 17.973], [3.639, 4.997, 20.86], [10.494, 10.271, 18.786], [3.646, 8.816, 22.381], [0.748, 9.628, 17.108], [10.646, 1.124, 22.339], [3.935, 4.815, 16.155], [1.208, 7.856, 17.981], [3.64, 3.565, 22.387], [3.645, 10.248, 20.856], [8.898, 1.15, 20.382], [5.394, 6.401, 20.374], [10.809, 4.982, 18.515], [1.891, 2.412, 21.959], [3.647, 1.124, 22.323], [7.582, 2.51, 18.221], [6.422, 9.958, 14.511], [7.13, 10.31, 18.701], [8.851, 0.937, 18.313], [7.142, 4.997, 20.861], [8.889, 3.873, 20.567], [1.889, 7.663, 21.958], [10.288, 2.501, 18.282], [3.441, 2.111, 18.576], [8.89, 6.4, 20.378], [3.084, 7.109, 18.438], [5.183, 2.504, 12.441], [3.686, 9.164, 18.658], [1.888, 1.154, 20.378], [10.226, 8.252, 15.864], [7.149, 10.249, 20.856], [5.46, 9.301, 17.671], [8.341, 8.334, 13.39], [4.541, 9.018, 15.798], [9.889, 3.752, 13.495], [8.769, 0.404, 12.604], [2.069, 10.917, 16.533], [8.911, 3.589, 15.931], [4.229, 0.706, 14.617], [4.367, 9.167, 13.254], [9.798, 1.115, 15.197], [4.904, 9.838, 14.547], [10.16, 3.644, 15.019]]}, "run_times": ["melt and quench of 2 cells with the learned potential PET-MAD, 64 runs (155 atoms): 3,953 to 5,178 s each on 4 vCPUs (AMD EPYC).", "r²SCAN relaxation, 128 runs (155 atoms): 99 to 904 s each on 16 vCPUs (AMD EPYC, Intel Xeon).", "HSE06 single point, 3 runs (155 atoms): 358 to 512 s each on 16 vCPUs (AMD EPYC)."]}